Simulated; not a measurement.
{"formula": "La3Rh4Sn2", "space_group": "C2/m", "property": "electric field gradients and quadrupole couplings", "method": {"name": "r²SCAN", "program": "dft", "known_error": "In our tests on 74 crystals, 83 quadrupole couplings of various elements lay typically 10% from the measured ones, and within 25% four times in five, though small ones can be far off."}, "notes": ["The gradients are for atoms at rest. Vzz is the tensor's principal value of largest size. A coupling is the size of eQVzz/h, for the isotope's tabulated quadrupole moment Q (Stone, IAEA, INDC(NDS)-0833, 2021). A site's number counts its element's sites in the structure's order.", "Spin–orbit coupling is left out, which can move the gradients at and beside Sn. In our tests it moved some heavy elements' by next to nothing, and Bi's in Bi₂Se₃ by over half."], "caution": "Some of these results are doubtful; see the notes after them.", "values": {"sites": {"La1": {"Vzz_1e21_V_per_m2": -14.1, "asymmetry": 0.39, "Vzz_axis": "towards a neighbouring Rh", "isotope": "139La", "quadrupole_coupling_size_MHz": 70.2, "highest_NQR_line_MHz": 14.8}, "La2": {"Vzz_1e21_V_per_m2": 5.97, "asymmetry": 0.21, "Vzz_axis": "at 56° to its shortest bond (to Rh)", "isotope": "139La", "quadrupole_coupling_size_MHz": 29.8, "highest_NQR_line_MHz": 6.35}, "Rh1": {"Vzz_1e21_V_per_m2": 12.6, "asymmetry": 0.78}, "Rh2": {"Vzz_1e21_V_per_m2": 9.89, "asymmetry": 0.05}, "Sn": {"Vzz_1e21_V_per_m2": 12.5, "asymmetry": 0.22}}}, "structure": {"cell": {"a": 10.331, "b": 4.491, "c": 8.896, "beta": 95.62}, "sites": [["La", "2a", 0, 0, 0], ["La", "4i", 0.3754, 0, 0.6161], ["Rh", "4i", 0.0895, 0, 0.6331], ["Rh", "4i", 0.2784, 0, 0.9117], ["Sn", "4i", 0.3203, 0, 0.2151]], "relaxed_in": "r²SCAN", "starting_structure": "a calculated one from the Alexandria database"}, "ground_state": {"method": "r²SCAN", "program": "dft", "energy_above_hull_meV_per_atom": 53, "magnetic_order": "none"}, "notes_on_the_results": {"notes": ["At Rh1, Rh2 and Sn, a coarser mesh of k-points may change the gradient by up to a quarter, or by 0.04 × 10²¹ V/m² where it is small."]}, "run_times": {"this_property": ["r²SCAN single point with electric field gradients, 2 runs (9 atoms): 26 s (980 k-points) and 45 s (1,944 k-points) on 16 vCPUs (AMD EPYC)."]}}